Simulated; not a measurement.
{"formula": "Y2Ti2O5Se2", "space_group": "I4/mmm", "property": "refractive index and optical absorption", "method": {"name": "r²SCAN by independent particles, moved to HSE06's gap, without excitons, local fields, phonons or spin–orbit coupling", "program": "dft", "known_error": "In our tests on 54 crystals with direct gaps over 1.2 eV, it missed the refractive index measured below the gap by 3% on average, while Abbe numbers were about a quarter too high, and absorption near the edge was often only half the measured."}, "notes": ["The onsets share the error of HSE06's gap. In our tests on 150 semiconductors to which it gave 1 to 4 eV, HSE06 missed the measured gap by 0.3 eV on average, and was up to about 1 eV too narrow in ionic ones."], "caution": "Some of these results are doubtful; see the notes after them.", "values": {"refractive_index_at_long_wavelengths": 2.5, "electronic_permittivity": 6.27, "refractive_index_at_589_nm": 2.83, "refractive_index_at_589_nm_by_polarisation": {"across c": 2.77, "along c": 2.97}, "birefringence_at_long_wavelengths": 0.109, "birefringence_at_589_nm": 0.202, "abbe_number": null, "onset_of_direct_absorption_at_1_per_μm_eV": 2.1, "onset_above_band_gap_eV": 0.8, "onset_of_direct_absorption_at_10_per_μm_eV": 3.01, "direct_absorption_at_589_nm_per_μm": 1.3, "efficiency_of_an_ideal_solar_cell_0.5_μm_thick_by_direct_absorption_percent": 12.2}, "structure": {"cell": {"a": 3.797, "c": 24.133}, "sites": [["Y", "4e", 0, 0, 0.3439], ["Ti", "4e", 0, 0, 0.0745], ["O", "2a", 0, 0, 0], ["O", "8g", 0, 0.5, 0.0936], ["Se", "4e", 0, 0, 0.201]], "relaxed_in": "r²SCAN", "starting_structure": "a calculated one from the Alexandria database"}, "ground_state": {"method": "r²SCAN", "program": "dft", "energy_above_hull_meV_per_atom": 0, "magnetic_order": "none"}, "notes_on_the_results": {"notes": ["Every transition is moved up by 0.74 eV, which makes the least direct gap 1.29 eV, as in HSE06. That is also its band gap.", "The transition across r²SCAN's least direct gap, at Γ, is forbidden or nearly so: its Kane energy 2|p|²/m is under 0.01 eV. The first transition at that point whose mean Kane energy is 1 eV or more lies 2.25 eV higher.", "Direct absorption that is under 1 per μm, but can still matter in a thick piece, begins at the least direct gap of 1.29 eV.", "The polarisations' onsets lie close together: their spread, from where one reaches 1 per μm to where all do, is 0.02 eV.", "Up to 8 eV, the mean ε₂, smoothed, has peaks of 0.66 at 2.2 eV, 2.6 at 3.2 eV and 9.6 at 6.3 eV.", "Light of 589 nm lies above the direct gap, so the index there is the real part of a complex one, which we haven't tested and which can change fast with the wavelength. The mean index rises by 0.1074 from 656 to 486 nm, for an Abbe number of 17.1, which doesn't count, since the crystal absorbs at or near those wavelengths.", "Sunlight (AM1.5G) offers 36.0 mA/cm² above the band gap of 1.29 eV, of which a film 500 nm thick on a mirror, with no reflection at its front, absorbs 13.7. With only the radiative loss of a perfect absorber with that gap, a film's efficiency would be 12.2%. That is as uncertain as the absorption near the edge.", "The shift exceeds the gap that it corrects, so the strength of the absorption near the edge is uncertain.", "Spin–orbit coupling, which is left out, narrows the least direct gap by 0.15 eV, and may move the onsets by as much. The absorption at 589 nm could then be much stronger.", "The remaining notes are on the crystal's structure and ground state.", "At its size, the gap in r²SCAN is typically 20 to 40% too narrow, by our tests, and can be under half the real one."]}, "run_times": {"this_property": ["HSE06 single point with band energies (11 atoms, 147 k-points, bands at 2 k-points): 36 s on 16 vCPUs (AMD EPYC).", "r²SCAN single point with independent-particle optics, 2 runs (11 atoms, 243 k-points): 14 s (1 k-point for the optics, 36 empty bands) and 2.0 min (57 empty bands) on 4 vCPUs (AMD EPYC).", "Together these used 19 vCPU-minutes."]}}